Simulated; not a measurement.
{"step": "cyclo[CH(SiCl)CHCHCHCH]* → (Cp)* + SiCl*", "abbreviations": {"Cp": "cyclopentadienyl, C5H5"}, "face": "Mo₅Si₃(110)", "about": "Part of a network of reactions for the thermal atomic layer deposition of Mo5Si3 on itself. The slab was cut from the crystal at rev-vdW-DF2's lattice (a = 9.661, c = 4.905 Å), and is 6.8 Å thick, with its lowest 39% of atoms held and Si outermost. In rev-vdW-DF2 it had the lowest surface energy of 18 endings of 3 low-index faces that aren't polar, each in its smallest cell, at chemical potentials midway between those of the film's equilibria with its two neighbouring solids. In rev-vdW-DF2's tests of this slab with Cl, CO and an adatom, a finer k-mesh than the energies' moved an energy of adsorption by up to 0.01 eV (0.7%), a wider cell (where the site was the same) by 0.010 eV (0.5%), and more held layers by 0.11 eV (5.8%), where the percentages are of those energies' mean size.", "method": "Plane-wave PAW DFT in our DFT code. rev-vdW-DF2 made the structures and vibrations, from starts that learned potentials proposed, and r²SCAN+rVV10, optB88-vdW and RPBE are single points on those structures. optB88-vdW is close kin to rev-vdW-DF2, so their agreement shows little, and RPBE has no dispersion, so it binds large fragments too weakly. A star marks what is adsorbed. Each fragment is alone in its cell on a clean face, where a film that grows is crowded and rough. Energies are electronic, with no zero-point energy unless they say so. The slab is Mo30Si24, with its lowest 21 atoms held, in a cell of 1.01 nm² by 25 Å, with a dipole correction. Its k-mesh is 2×2 shifted for structures and 3×3 for energies, which are extrapolated from a Gaussian smearing of 0.2 eV. Each energy had a search for lower electronic states. rev-vdW-DF2's also tested for a magnet, and the other methods have spin only where it found one. Wavenumbers are with the slab held still, so by the reduced mass the stretch of a bond to one of its atoms is too low, by up to about half where that atom is much the lighter. Reactants and products are each at their lowest found, and apart, from runs that aren't among those timed here. Atoms count as bonded within 1.22 times the sum of their covalent radii plus 0.1 Å, and hollows of different stacking aren't told apart.", "search": "The learned potential PET-MAD began 18 scans and 40 guesses with the bonds half made, and refined the lowest, which it also tried at 24 other places. Another learned potential climbed from 32 copies of the lowest tops. DFT tried 3 of the lowest paths, and a lower one may exist. Moves between sites and conformers are taken to be faster than the step. One calculator jumped between all these structures, which is the likely cause of any warning on its trajectory's energy.", "known_errors": ["Against 15 barriers of small molecules on Ru, Rh, Ir and NiAl, derived from measurements (three are those of functionals that match molecular beams, one of them RPBE), the mean absolute error was 0.41 eV (46% of the mean size) in rev-vdW-DF2, 0.50 (55%) in r²SCAN+rVV10, 0.35 (39%) in optB88-vdW and 0.16 (18%) in RPBE. On average rev-vdW-DF2 put the 7 from the gas 0.56 eV (77%) too low, the 5 splittings on the surface 0.29 eV (31%) too low and the 3 recombinations 0.28 eV (22%) too high. In rev-vdW-DF2, 29 differences between them of over 0.2 eV (0.87 on average) were 58% off, and 86% had the right sign. So rev-vdW-DF2 missed our pass mark (0.2 eV and 25%, with differences under 50% off and 85% right in sign). RPBE met it. Trends between faces are barely tested. No measured case had a halogen, a precursor or a large ligand, or was on Mo or a silicide.", "A random 162 steps were searched again on PET-MAD alone, about three times as hard and from another seed. In rev-vdW-DF2 its top was over 0.1 eV lower (about 14% of a typical barrier) in 24, and that much higher in 11. Only 10 of the lower ones were converged saddles that lead to the products, and those were at most 0.5 eV lower.", "As a test of the program alone, VASP made r²SCAN+rVV10 single points on the same structures for 1099 steps of smaller fragments without spin. Its barriers differed from our DFT code's by a mean 0.004 eV (0.6% of their mean size), and by at most 0.03."], "outcome": "The top is a saddle that was converged on DFT's forces, with a negative curvature along its mode. DFT relaxations from its two sides gave the structures before and after it. Those could stop at 0.05 eV/Å, so either may be a shelf and no true minimum.", "top_above_the_reactants_eV": {"rev-vdW-DF2": 0.78, "r²SCAN+rVV10": 0.92, "optB88-vdW": 0.78, "RPBE": 0.87, "range": "0.14 eV, 17% of their mean size (0.14 eV without RPBE)"}, "reaction_energy_eV": {"rev-vdW-DF2": 0.34, "r²SCAN+rVV10": 0.41, "optB88-vdW": 0.38, "RPBE": 0.43, "range": "0.09 eV, 23% of their mean size (0.07 eV without RPBE)", "signs": "agree"}, "rates": {"about": "By transition-state theory, at kT/h over the highest in free energy of the top and the two sides, with no tunnelling, diffusion or count of equivalent paths. Where two fragments meet, a constant is per site, and is to be multiplied by both coverages. The adsorbate's atoms vibrate harmonically on a rigid slab, with imaginary modes and those under 50 cm⁻¹ raised to that, which understates the entropy of what is loosely bound.", "°C": [200, 300, 400], "forward": {"rev-vdW-DF2_zero_point_change_to_the_top_eV": -0.05, "rev-vdW-DF2_prefactor_over_the_top_at_300_°C_per_s": "1.7e+13", "log10_rate_constant_per_s": {"rev-vdW-DF2": [5.4, 6.8, 7.8], "r²SCAN+rVV10": [3.9, 5.6, 6.8], "optB88-vdW": [5.4, 6.8, 7.8], "RPBE": [4.4, 6.0, 7.1], "range": [1.5, 1.2, 1.0], "range_without_RPBE": [1.5, 1.2, 1.0]}}, "backward": {"rev-vdW-DF2_zero_point_change_to_the_top_eV": -0.02, "rev-vdW-DF2_prefactor_over_the_top_at_300_°C_per_s": "5.9e+12", "log10_rate_constant_per_s": {"rev-vdW-DF2": [8.3, 9.1, 9.7], "r²SCAN+rVV10": [7.4, 8.4, 9.1], "optB88-vdW": [8.6, 9.4, 9.9], "RPBE": [8.2, 9.0, 9.6], "range": [1.2, 1.0, 0.8], "range_without_RPBE": [1.2, 1.0, 0.8]}}}, "in_rev-vdW-DF2": {"apart": {"cyclo[CH(SiCl)CHCHCHCH]*": "Si to 1 Mo and 2 Si; C to 1 Si (×2)", "(Cp)*": "C to 1 Si (×2); C to 1 Mo", "SiCl*": "Si to 2 Mo and 1 Si"}, "along_the_path": {"before": {"eV_against_the_top_on_the_structures_mesh": -0.62, "parting_Si2–C3_Å": 1.97, "bonded": "Si to 2 Mo; C to 1 Si (×2)"}, "top": {"eV_against_the_top_on_the_structures_mesh": 0.0, "parting_Si2–C3_Å": 2.76, "bonded": "Si to 2 Mo and 1 Si; C to 1 Si (×2)"}, "after": {"eV_against_the_top_on_the_structures_mesh": -0.09, "parting_Si2–C3_Å": 3.4, "bonded": "Si to 2 Mo and 1 Si; C to 1 Si (×2)"}}, "at_the_top": {"bonds_to_the_slab_Å": {"Si2–Mo(s)": [2.44, 2.44], "Si2–Si(s)": [2.91], "C9–Si(s)": [1.96], "C11–Si(s)": [2.0]}, "own_bonds_Å": {"Cl1–Si2": 2.12, "C3–C5": 1.42, "C5–C7": 1.38, "C7–C9": 1.48, "C3–C11": 1.48, "C9–C11": 1.55}, "bader_charge_e": -1.11, "bader_charges_e": {"Cl1": -0.75, "Si2": 0.59, "C3": -0.1, "C5": -0.02, "C7": -0.05, "C9": -0.55, "C11": -0.5}, "work_function_eV": {"clean": 4.92, "with_it": 4.39}, "d_band_centre_of_the_bonded_atoms_when_clean_eV": -0.32, "largest_move_of_a_slab_atom_Å": 0.15, "wavenumbers_cm-1": "136i 49 71 88 109 162 180 220 249 293 359 495 569 629 706 727 764 802 866 895 921 943 978 1018 1051 1082 1159 1212 1286 1377 1432 2930 2991 3091 3106 3114", "structure_Å": "Cl1 0.00 0.00 2.65; Si2 -0.89 1.01 1.02; C3 -0.91 3.36 2.47; H4 -0.34 2.59 2.99; C5 -2.32 3.51 2.55; H6 -3.02 2.72 2.83; C7 -2.68 4.80 2.23; H8 -3.70 5.19 2.23; C9 -1.49 5.63 1.92; H10 -1.36 6.51 2.57; C11 -0.31 4.62 2.00; H12 0.55 4.97 2.58; Si(s) 0.64 -0.51 -0.94; Mo(s) -0.20 2.21 -0.99; Mo(s) -2.19 0.19 -0.88; Si(s) -1.57 6.25 0.07; Si(s) 0.30 4.56 0.10"}}, "run_times": ["a search for a fragment's poses with the learned potential PET-MAD (66 atoms): 739 s on 16 vCPUs (Intel Xeon).", "a search for a step's saddles with the learned potential PET-MAD (66 atoms): 530 s on 16 vCPUs (Intel Xeon).", "rev-vdW-DF2 search for a saddle and its ends in our DFT code, with the learned potential PET-MAD choosing the steps (66 atoms): 513 s on 16 vCPUs (AMD EPYC).", "rev-vdW-DF2 relaxation of a slab in our DFT code (54 atoms): 20 s on 16 vCPUs (AMD EPYC).", "rev-vdW-DF2 single point on a slab in our DFT code, with a search for lower electronic states, 3 runs (54 to 66 atoms): 17 to 433 s each on 16 vCPUs (AMD EPYC, Intel Xeon).", "r²SCAN+rVV10 single point on a slab in our DFT code, with a search for lower electronic states, 2 runs (54 to 66 atoms): 51 to 481 s each on 16 vCPUs (AMD EPYC, Intel Xeon).", "optB88-vdW single point on a slab in our DFT code, with a search for lower electronic states, 2 runs (54 to 66 atoms): 41 to 71 s each on 16 vCPUs (Intel Xeon).", "RPBE single point on a slab in our DFT code, with a search for lower electronic states, 2 runs (54 to 66 atoms): 26 to 41 s each on 16 vCPUs (AMD EPYC, Intel Xeon).", "searches for saddles and their ends with a learned potential, and not DFT (66 atoms): 28 s on one shared H100.", "rev-vdW-DF2 force constants of an adsorbate by finite differences in our DFT code, 2 runs (66 atoms): 313 to 365 s each on 16 vCPUs (AMD EPYC)."]}